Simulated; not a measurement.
{"formula": "Li2VP2O7", "space_group": "P-1", "property": "band gap", "method": {"name": "HSE06, without phonons or spin–orbit coupling", "program": "dft", "known_error": "In our tests on seven magnetic oxides of Ti or V, HSE06's gap was 0.9 to 2.2 eV wider than the measured one."}, "notes": ["Whether the gap is direct is judged in the zone of the magnetic cell, which is twice as large as the crystal's primitive cell and folds its bands.", "Excitations within a partly filled d shell can absorb light far below this gap.", "The remaining notes are on the crystal's structure and ground state.", "r²SCAN+U can choose the wrong magnetic order, or give one to a crystal that really has none."], "caution": "The crystal's structure or ground state is in some doubt; see the notes after the results.", "values": {"band_gap_eV": 4.29, "gap_type": "indirect, but nearly direct", "least_direct_gap_eV": 4.31, "sizes_of_the_largest_moments_within_atomic_spheres_μB": {"V": 2.28}}, "structure": {"cell": {"a": 4.991, "b": 6.904, "c": 8.271, "alpha": 67.71, "beta": 86.86, "gamma": 87.3}, "sites": [["Li", "2i", 0.2079, 0.1699, 0.5046], ["Li", "2i", 0.2776, 0.2077, 0.937], ["V", "2i", 0.2553, 0.7768, 0.7773], ["P", "2i", 0.2163, 0.55, 0.1978], ["P", "2i", 0.2838, 0.891, 0.3171], ["O", "2i", 0.0749, 0.4783, 0.8305], ["O", "2i", 0.1159, 0.0502, 0.176], ["O", "2i", 0.209, 0.8885, 0.4984], ["O", "2i", 0.2024, 0.6602, 0.3398], ["O", "2i", 0.3644, 0.7009, 0.0375], ["O", "2i", 0.3679, 0.3449, 0.2885], ["O", "2i", 0.4143, 0.0884, 0.7264]], "relaxed_in": "r²SCAN+U (U = 1 eV on V)", "starting_structure": "a calculated one from the Materials Project"}, "ground_state": {"method": "r²SCAN+U", "program": "dft", "energy_above_hull_meV_per_atom": 36, "band_gap_eV": 3.33, "magnetic_order": "antiferromagnetic"}, "notes_on_the_results": {"notes": ["The remaining notes are on the crystal's structure and ground state.", "Another structure of this formula, one from the Materials Project in space group P2_1, lies 9 meV per atom below the crystal."]}, "run_times": {"this_property": ["HSE06 single point with band energies (48 atoms, 12 k-points, bands at 7 k-points, spin-polarised): 2.1 min on 16 vCPUs (Intel Xeon)."]}}